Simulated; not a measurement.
{"formula": "Cs2ZnGe3Se8", "space_group": "P2_12_12_1", "property": "relaxed structure and ground state", "method": {"name": "SCAN", "program": "VASP 6.6.1", "in_general": "The crystal is relaxed with density functional theory in VASP, a plane-wave PAW code, using SCAN, a meta-GGA functional, with spin. DFT starts from a learned potential's guess (PET-MAD or PET-OMat) where that lies near the starting structure, and from the starting structure too where the guess goes far. A few collinear magnetic orders are tried wherever a moment survives, and the relaxation keeps the starting symmetry unless such an order lowers it. All this is at 0 K, for perfectly ordered crystals, without zero-point energy, spin–orbit coupling, a Hubbard U or long-range dispersion forces. VASP gives the energies, forces and stresses, and our own optimiser moves the atoms and the cell, with the stress corrected for the finite cutoff."}, "structure": {"cell": {"a": 7.615, "b": 12.878, "c": 17.823}, "sites": [["Cs", "4a", 0.2455, 0.1932, 0.3495], ["Cs", "4a", 0.2466, 0.125, 0.9463], ["Zn", "4a", 0.0094, 0.9958, 0.6518], ["Ge", "4a", 0.0102, 0.5221, 0.3478], ["Ge", "4a", 0.2356, 0.5498, 0.6796], ["Ge", "4a", 0.2364, 0.5564, 0.0176], ["Se", "4a", 0.0024, 0.9026, 0.0466], ["Se", "4a", 0.0051, 0.9078, 0.2601], ["Se", "4a", 0.0161, 0.1097, 0.7628], ["Se", "4a", 0.0206, 0.1097, 0.5398], ["Se", "4a", 0.2359, 0.3706, 0.6406], ["Se", "4a", 0.2404, 0.1266, 0.1508], ["Se", "4a", 0.2389, 0.3749, 0.8452], ["Se", "4a", 0.2398, 0.377, 0.0557]], "relaxed_in": "SCAN", "starting_structure": "a measured one from the Crystallography Open Database", "before_relaxation": {"space_group": "P2_12_12_1", "cell": {"a": 7.576, "b": 12.619, "c": 17.654}, "sites": [["Cs", "4a", 0.2452, 0.1851, 0.3484], ["Cs", "4a", 0.2486, 0.1255, 0.9464], ["Zn", "4a", 0.0125, 0.9973, 0.6516], ["Ge", "4a", 0.0114, 0.5195, 0.3476], ["Ge", "4a", 0.2362, 0.549, 0.679], ["Ge", "4a", 0.2377, 0.5607, 0.0168], ["Se", "4a", 0.003, 0.8973, 0.0482], ["Se", "4a", 0.0045, 0.9037, 0.2612], ["Se", "4a", 0.0162, 0.1115, 0.7648], ["Se", "4a", 0.0212, 0.1159, 0.5392], ["Se", "4a", 0.2362, 0.367, 0.6411], ["Se", "4a", 0.2372, 0.1281, 0.1502], ["Se", "4a", 0.2383, 0.3751, 0.8447], ["Se", "4a", 0.241, 0.379, 0.0536]]}}, "values": {"volume_Å3_per_atom": 31.21, "density_g_per_cm3": 4.49, "formation_energy_eV_per_atom": -0.729, "band_gap_eV": 1.68, "least_direct_gap_eV": 1.68, "magnetic_order": "none"}, "measured": ["Measured at an unlisted temperature: a = 7.576 Å, b = 12.619 Å and c = 17.654 Å (Morris et al., Chemistry of Materials, 2013; COD 4001807). The relaxed volume is 3.6% larger. In the measured cell, the relaxed fractional coordinates put every atom within 0.11 Å of its measured place."], "notes_on_the_results": {"notes": ["Relaxed Cs₂ZnGe₃Se₈: space group P2_12_12_1, 56 atoms in the primitive cell, 31.21 Å³ per atom, 4.49 g/cm³", "Neighbours: Cs1 has 10 Se at 3.64 to 4.40 Å and 4 Ge at 4.40 to 4.60 Å [1 more Se at 4.57 Å]. Cs2 has 9 Se at 3.65 to 3.88 Å. Zn has 4 Se at 2.45 to 2.48 Å [ZnSe₄ tetrahedron, angles 101 to 115°]. Ge1, Ge2 and Ge3 have 4 Se at 2.31 to 2.43 Å [GeSe₄ tetrahedron, angles 96 to 117°]. Se1 and Se8 have 2 Ge at 2.39 to 2.43 Å (83 to 101° apart) and 3 Cs at 3.76 to 4.19 Å. Se2 has 2 Ge at 2.38 and 2.43 Å (100° apart) and 3 Cs (1 at 3.84, 1 at 3.89 and 1 at 4.40 Å). Se3 and Se6 have 1 Ge at 2.31 to 2.34 Å, 1 Zn at 2.46 to 2.47 Å (Ge–Se–Zn 98 to 105°) and 2 Cs at 3.64 to 3.83 Å. Se4 has 1 Ge at 2.31 Å, 1 Zn at 2.48 Å (Ge–Se–Zn 99°) and 3 Cs (1 at 3.84, 1 at 3.88 and 1 at 3.95 Å). Se5 has 2 Ge at 2.39 and 2.41 Å (84° apart) and 2 Cs at 3.83 and 3.97 Å. Se7 has 1 Ge at 2.33 Å, 1 Zn at 2.45 Å (Ge–Se–Zn 106°) and 1 Cs at 3.69 Å. The shortest Ge–Ge distance is 3.20 Å and Zn–Ge 3.60 Å.", "Formation energy: −0.729 eV per atom, from bcc Cs (space group Im-3m), hcp Zn (space group P6_3/mmc), Ge (space group Fd-3m) and trigonal Se (space group P3_121).", "Magnetism: no moments survive from a start with parallel spins.", "Band gap (SCAN): 1.68 eV, direct, at a point near k = (0, 0.11, 0). Here k is in the reciprocal axes of the conventional cell."]}, "run_times": {"this_calculation": ["The learned potential PET-MAD, first guess at the structure, which DFT may not use (56 atoms): 11 s on 4 vCPUs (Intel Xeon).", "VASP, SCAN single point, 2 runs (56 atoms): 28 min (4 k-points, spin-polarised, light settings) and 39 min (12 k-points) on 16 vCPUs.", "The learned potential PET-OMat, finite-difference Hessian to precondition DFT's relaxation (56 atoms): 24 s on 4 vCPUs (AMD EPYC).", "VASP, SCAN relaxation (56 atoms, 4 k-points, 4 steps): 62 min on 32 vCPUs (Intel Xeon).", "VASP, SCAN single point with band energies (56 atoms, 8 k-points, bands at 46 k-points): 1.9 h on 32 vCPUs (Intel Xeon).", "Together these used 112 vCPU-hours."]}}